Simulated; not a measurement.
{"formula": "K2ReOBr5", "space_group": "I4mm", "property": "electric field gradients and quadrupole couplings", "method": {"name": "r²SCAN+rVV10", "program": "dft", "known_error": "In our tests on 74 crystals, 83 quadrupole couplings of various elements lay typically 10% from the measured ones, and within 25% four times in five, though small ones can be far off."}, "notes": ["The gradients are for atoms at rest. Vzz is the tensor's principal value of largest size. A coupling is the size of eQVzz/h, for the isotope's tabulated quadrupole moment Q (Stone, IAEA, INDC(NDS)-0833, 2021). A site's number counts its element's sites in the structure's order. The gradients are calculated with harder PAW data than usual, which can change the gradients at elements other than Re by about a tenth.", "Spin–orbit coupling is left out, which can move the gradients at and beside Re. In our tests it moved some heavy elements' by next to nothing, and Bi's in Bi₂Se₃ by over half."], "caution": "The crystal's structure or ground state is in some doubt; see the notes after the results.", "structure": {"cell": {"a": 7.535, "c": 9.045}, "sites": [["K", "4b", 0, 0.5, 0], ["Re", "2a", 0, 0, 0.2247], ["O", "2a", 0, 0, 0.0395], ["Br", "2a", 0, 0, 0.5115], ["Br", "8c", 0.2375, 0.2375, 0.2488]], "relaxed_in": "r²SCAN+rVV10", "starting_structure": "a calculated one from the Alexandria database"}, "values": {"sites": {"K": {"Vzz_1e21_V_per_m2": 0.59, "asymmetry": 0.08, "isotope": "39K", "quadrupole_coupling_size_MHz": 0.856, "highest_NQR_line_MHz": 0.428}, "Re": {"Vzz_1e21_V_per_m2": 16.9, "asymmetry": 0.0, "Vzz_axis": "along c (towards a neighbouring O)", "isotope": "187Re", "quadrupole_coupling_size_MHz": 791, "highest_NQR_line_MHz": 237}, "O": {"Vzz_1e21_V_per_m2": -6.97, "asymmetry": 0.0, "isotope": "17O", "quadrupole_coupling_size_MHz": 4.32, "highest_NQR_line_MHz": 1.29}, "Br1": {"Vzz_1e21_V_per_m2": 16.5, "asymmetry": 0.0, "isotope": "79Br", "quadrupole_coupling_size_MHz": 123, "highest_NQR_line_MHz": 61.5}, "Br2": {"Vzz_1e21_V_per_m2": 35.0, "asymmetry": 0.13, "isotope": "79Br", "quadrupole_coupling_size_MHz": 262, "highest_NQR_line_MHz": 131}}}, "ground_state": {"method": "r²SCAN+rVV10", "program": "dft", "energy_above_hull_meV_per_atom": 68, "magnetic_order": "none"}, "notes_on_the_results": {"notes": ["By Löwdin's projections, Re's d orbitals hold 5.31 electrons, and dxy + dx²−y² − (dxz + dyz)/2 − dz² is +1.17, with z along the axis of Vzz. These counts move charge from anions to cations, so they compare only between sites with like neighbours, and to about 0.03 electron. A positive imbalance makes Vzz more positive, but uneven p orbitals, which aren't counted, often outweigh it.", "The remaining notes are on the crystal's structure and ground state.", "At its size, the gap in r²SCAN+rVV10 is typically 20 to 40% too narrow, by our tests, and can be under half the real one."]}, "run_times": {"this_property": ["r²SCAN+rVV10 single point with electric field gradients (9 atoms, 144 k-points, 800 eV cutoff): 2.8 min on 4 vCPUs (Intel Xeon).", "r²SCAN+rVV10 single point (9 atoms, 144 k-points): 47 s on 4 vCPUs (Intel Xeon).", "Together these used 14 vCPU-minutes."]}}